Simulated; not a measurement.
{"formula": "ReCl3", "space_group": "R-3m", "property": "relaxed structure and ground state", "method": {"name": "vdW-DF-cx", "program": "VASP 6.6.1", "in_general": "The crystal is relaxed with density functional theory in VASP, a plane-wave PAW code, using vdW-DF-cx, a nonlocal van der Waals functional, with spin. DFT starts from a learned potential's guess (PET-MAD or PET-OMat) where that lies near the starting structure, and from the starting structure too where the guess goes far. A few collinear magnetic orders are tried wherever a moment survives, and the relaxation keeps the starting symmetry unless such an order lowers it. All this is at 0 K, for perfectly ordered crystals, without zero-point energy, spin–orbit coupling or a Hubbard U. VASP gives the energies, forces and stresses, and our own optimiser moves the atoms and the cell, with the stress corrected for the finite cutoff."}, "values": {"volume_Å3_per_atom": 26.01, "density_g_per_cm3": 4.67, "formation_energy_eV_per_atom": -0.817, "band_gap_eV": 0.97, "least_direct_gap_eV": 1.0, "magnetic_order": "none"}, "structure": {"cell": {"a": 10.168, "c": 20.915}, "sites": [["Re", "18h", 0.0795, 0.9205, 0.2755], ["Cl", "18h", 0.1053, 0.8947, 0.17], ["Cl", "18h", 0.1056, 0.8944, 0.387], ["Cl", "18h", 0.1576, 0.8424, 0.7224]], "relaxed_in": "vdW-DF-cx", "starting_structure": "a measured one from the Crystallography Open Database", "before_relaxation": {"space_group": "R-3m", "cell": {"a": 10.33, "c": 20.36}, "sites": [["Re", "18h", 0.0803, 0.9197, 0.2738], ["Cl", "18h", 0.0957, 0.9043, 0.1622], ["Cl", "18h", 0.1041, 0.8959, 0.3898], ["Cl", "18h", 0.1585, 0.8415, 0.7213]]}}, "measured": ["Measured at an unlisted temperature: a = 10.330 Å and c = 20.360 Å (Cotton and Mague, Inorganic Chemistry 3, 1402, 1964; COD 4343759). The relaxed volume is 0.5% smaller. In the measured cell, the relaxed fractional coordinates put every atom within 0.24 Å of its measured place."], "notes_on_the_results": {"notes": ["Relaxed ReCl₃: space group R-3m, 24 atoms in the primitive cell, 26.01 Å³ per atom, 4.67 g/cm³", "Neighbours: Re has 5 Cl at 2.25 to 2.61 Å and 2 Re at 2.42 Å. Cl1 has 1 Re at 2.25 Å. Cl2 has 2 Re at 2.38 and 2.61 Å (103° apart). Cl3 has 2 Re at 2.40 Å (61° apart).", "The strongest bonds, judged by their lengths, form layers, and the shortest contact between those is Cl–Cl at 3.60 Å.", "DFT ends in this structure both from the starting structure and from a learned potential's guess.", "Formation energy: −0.817 eV per atom, from hcp Re (space group P6_3/mmc) and Cl₂ molecules.", "Magnetism: no moments. No lower state came from starting with parallel or opposed spins.", "Band gap (vdW-DF-cx): 0.97 eV, indirect, from a point near k = (0.33, 0.33, 0.33) to the zone-boundary point k = (0, 0, 1.5). The least direct gap is 1.00 eV, at a point near k = (0.25, 0.46, 0.6). Here k is in the reciprocal axes of the conventional cell."]}, "run_times": {"this_calculation": ["VASP, vdW-DF-cx single point, 6 runs (24 atoms): from 97 s (9 k-points, spin-polarised, light settings) to 4.1 min (4×4×4 k-mesh) on 32 vCPUs, summing to 16 min.", "The learned potential PET-OMat, finite-difference Hessian to precondition DFT's relaxation, 4 runs (24 atoms): 10 to 13 s each on 4 vCPUs (AMD EPYC), summing to 43 s.", "VASP, vdW-DF-cx relaxation, 4 runs (24 atoms): from 5.5 min (50 k-points, 3 steps) to 7.2 min (9 k-points, 5 steps) on 32 vCPUs (AMD EPYC), summing to 24 min.", "VASP, vdW-DF-cx single point with band energies (24 atoms, 50 k-points, bands at 101 k-points): 8.3 min on 32 vCPUs (AMD EPYC).", "Together these used 26 vCPU-hours."]}}